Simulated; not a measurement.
{"step": "CH2CH* → CH2* + CH*", "face": "NiSi(111)", "about": "Part of a network of reactions for the thermal atomic layer deposition of NiSi on itself. The slab was cut from the crystal at rev-vdW-DF2's lattice (a = 5.156, b = 3.364, c = 5.600 Å), and is 8.2 Å thick, with its lowest 57% of atoms held and Ni and Si outermost. In rev-vdW-DF2 it had the lowest surface energy, by only 1 to 3%, of 39 endings of 9 low-index faces that aren't polar, each in its smallest cell, at chemical potentials midway between those of the film's equilibria with its two neighbouring solids. In rev-vdW-DF2's tests of this slab with Cl, CO and an adatom, a finer k-mesh than the energies' moved an energy of adsorption by up to 0.01 eV (0.8%), a wider cell (where the site was the same) by 0.009 eV (0.7%), and more held layers by 0.03 eV (2.3%), where the percentages are of those energies' mean size.", "method": "Plane-wave PAW DFT in our DFT code. rev-vdW-DF2 made the structures and vibrations, from starts that learned potentials proposed, and r²SCAN+rVV10, optB88-vdW and RPBE are single points on those structures. optB88-vdW is close kin to rev-vdW-DF2, so their agreement shows little, and RPBE has no dispersion, so it binds large fragments too weakly. A star marks what is adsorbed. Each fragment is alone in its cell on a clean face, where a film that grows is crowded and rough. Energies are electronic, with no zero-point energy unless they say so. The slab is Ni42Si48, with its lowest 51 atoms held, in a cell of 1.16 nm² by 25 Å, with a dipole correction. Its k-mesh is 2×2 shifted for structures and 3×3 shifted for energies, which are extrapolated from a Gaussian smearing of 0.2 eV. Each energy had a search for lower electronic states. rev-vdW-DF2's also tested for a magnet, and the other methods have spin only where it found one. Wavenumbers are with the slab held still, so by the reduced mass the stretch of a bond to one of its atoms is too low, by up to about half where that atom is much the lighter. Reactants and products are each at their lowest found, and apart, from runs that aren't among those timed here. Atoms count as bonded within 1.22 times the sum of their covalent radii plus 0.1 Å, and hollows of different stacking aren't told apart.", "search": "The learned potential PET-MAD began 18 scans and 40 guesses with the bonds half made, and refined the lowest, which it also tried at 24 other places. Another learned potential climbed from 32 copies of the lowest tops. DFT tried 3 of the lowest paths, and a lower one may exist. Moves between sites and conformers are taken to be faster than the step. One calculator jumped between all these structures, which is the likely cause of any warning on its trajectory's energy.", "known_errors": ["Against 15 barriers of small molecules on Ru, Rh, Ir and NiAl, derived from measurements (three are those of functionals that match molecular beams, one of them RPBE), the mean absolute error was 0.41 eV (46% of the mean size) in rev-vdW-DF2, 0.50 (55%) in r²SCAN+rVV10, 0.35 (39%) in optB88-vdW and 0.16 (18%) in RPBE. On average rev-vdW-DF2 put the 7 from the gas 0.56 eV (77%) too low, the 5 splittings on the surface 0.29 eV (31%) too low and the 3 recombinations 0.28 eV (22%) too high. In rev-vdW-DF2, 29 differences between them of over 0.2 eV (0.87 on average) were 58% off, and 86% had the right sign. So rev-vdW-DF2 missed our pass mark (0.2 eV and 25%, with differences under 50% off and 85% right in sign). RPBE met it. Trends between faces are barely tested. No measured case had a halogen, a precursor or a large ligand, or was on Mo or a silicide.", "A random 162 steps were searched again on PET-MAD alone, about three times as hard and from another seed. In rev-vdW-DF2 its top was over 0.1 eV lower (about 14% of a typical barrier) in 24, and that much higher in 11. Only 10 of the lower ones were converged saddles that lead to the products, and those were at most 0.5 eV lower.", "As a test of the program alone, VASP made r²SCAN+rVV10 single points on the same structures for 1099 steps of smaller fragments without spin. Its barriers differed from our DFT code's by a mean 0.004 eV (0.6% of their mean size), and by at most 0.03."], "outcome": "The top is a saddle that was converged on DFT's forces, with a negative curvature along its mode. DFT relaxations from its two sides gave the structures before and after it. Those could stop at 0.05 eV/Å, so either may be a shelf and no true minimum.", "top_above_the_reactants_eV": {"rev-vdW-DF2": 1.89, "r²SCAN+rVV10": 1.98, "optB88-vdW": 1.93, "RPBE": 1.9, "range": "0.09 eV, 5% of their mean size (0.09 eV without RPBE)"}, "reaction_energy_eV": {"rev-vdW-DF2": 0.4, "r²SCAN+rVV10": 0.33, "optB88-vdW": 0.4, "RPBE": 0.48, "range": "0.15 eV, 37% of their mean size (0.07 eV without RPBE)", "signs": "agree"}, "rates": {"about": "By transition-state theory, at kT/h over the highest in free energy of the top and the two sides, with no tunnelling, diffusion or count of equivalent paths. Where two fragments meet, a constant is per site, and is to be multiplied by both coverages. The adsorbate's atoms vibrate harmonically on a rigid slab, with imaginary modes and those under 50 cm⁻¹ raised to that, which understates the entropy of what is loosely bound.", "°C": [200, 300, 400], "forward": {"rev-vdW-DF2_zero_point_change_to_the_top_eV": -0.08, "rev-vdW-DF2_prefactor_over_the_top_at_300_°C_per_s": "1.0e+13", "log10_rate_constant_per_s": {"rev-vdW-DF2": [-6.3, -2.9, -0.5], "r²SCAN+rVV10": [-7.3, -3.7, -1.1], "optB88-vdW": [-6.7, -3.2, -0.7], "RPBE": [-6.4, -3.0, -0.5], "range": [1.0, 0.8, 0.6], "range_without_RPBE": [1.0, 0.8, 0.6]}}, "backward": {"rev-vdW-DF2_zero_point_change_to_the_top_eV": -0.01, "rev-vdW-DF2_prefactor_over_the_top_at_300_°C_per_s": "7.1e+12", "log10_rate_constant_per_s": {"rev-vdW-DF2": [-3.0, -0.2, 1.8], "r²SCAN+rVV10": [-4.6, -1.6, 0.6], "optB88-vdW": [-3.3, -0.5, 1.5], "RPBE": [-2.2, 0.4, 2.3], "range": [2.4, 2.0, 1.7], "range_without_RPBE": [1.6, 1.4, 1.2]}}}, "in_rev-vdW-DF2": {"apart": {"CH2CH*": "C to 2 Si; C to 1 Si", "CH2*": "C to 2 Si", "CH*": "C to 1 Ni and 3 Si"}, "along_the_path": {"before": {"eV_against_the_top_on_the_structures_mesh": -1.13, "parting_C1–C3_Å": 1.53, "bonded": "C to 1 Ni and 1 Si; C to 1 Si"}, "top": {"eV_against_the_top_on_the_structures_mesh": 0.0, "parting_C1–C3_Å": 2.13, "bonded": "C to 2 Ni and 1 Si; C to 1 Ni and 1 Si"}, "after": {"eV_against_the_top_on_the_structures_mesh": -0.12, "parting_C1–C3_Å": 2.62, "bonded": "C to 2 Ni and 1 Si; C to 1 Ni and 1 Si"}}, "at_the_top": {"bonds_to_the_slab_Å": {"C1–Si(s)": [1.82], "C1–Ni(s)": [1.89, 2.15], "C3–Si(s)": [1.88], "C3–Ni(s)": [2.1]}, "own_bonds_Å": {"C1–H2": 1.09, "C3–H4": 1.1, "C3–H5": 1.1}, "bader_charge_e": -1.69, "bader_charges_e": {"C1": -1.05, "H2": 0.08, "C3": -0.82, "H4": 0.05, "H5": 0.05}, "work_function_eV": {"clean": 4.92, "with_it": 4.56}, "d_band_centre_of_the_bonded_atoms_when_clean_eV": -1.96, "largest_move_of_a_slab_atom_Å": 0.41, "wavenumbers_cm-1": "291i 243 312 529 558 630 669 755 832 855 914 1333 2982 3064 3072", "structure_Å": "C1 0.00 0.00 0.98; H2 0.04 -0.44 1.98; C3 0.52 2.00 1.50; H4 1.31 2.04 2.26; H5 -0.48 1.97 1.95; Ni(s) 0.56 -1.51 -0.45; Si(s) -1.38 0.31 -0.17; Ni(s) 1.27 0.88 -0.11; Si(s) 0.61 3.13 0.00"}}, "run_times": ["a search for a fragment's poses with the learned potential PET-MAD (95 atoms): 251 s on 16 vCPUs (AMD EPYC).", "a search for a step's saddles with the learned potential PET-MAD (95 atoms): 1,025 s on 16 vCPUs (AMD EPYC).", "rev-vdW-DF2 search for a saddle and its ends in our DFT code, with the learned potential PET-MAD choosing the steps (95 atoms): 1,057 s on 16 vCPUs (AMD EPYC).", "rev-vdW-DF2 relaxation of a slab in our DFT code (90 atoms): 40 s on 16 vCPUs (AMD EPYC).", "rev-vdW-DF2 single point on a slab in our DFT code, with a search for lower electronic states, 3 runs (90 to 95 atoms): 27 to 345 s each on 16 vCPUs (AMD EPYC).", "r²SCAN+rVV10 single point on a slab in our DFT code, with a search for lower electronic states, 2 runs (90 to 95 atoms): 126 to 204 s each on 16 vCPUs (AMD EPYC).", "optB88-vdW single point on a slab in our DFT code, with a search for lower electronic states, 2 runs (90 to 95 atoms): 44 to 50 s each on 16 vCPUs (AMD EPYC).", "RPBE single point on a slab in our DFT code, with a search for lower electronic states, 2 runs (90 to 95 atoms): 29 to 53 s each on 16 vCPUs (AMD EPYC).", "searches for saddles and their ends with a learned potential, and not DFT (95 atoms): 6 s on one shared H100.", "rev-vdW-DF2 force constants of an adsorbate by finite differences in our DFT code (95 atoms): 526 s on 16 vCPUs (AMD EPYC)."]}